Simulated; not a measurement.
{"formula": "EuMgSi", "space_group": "Pnma", "property": "magnetic moments under pressure", "method": {"name": "r²SCAN, from cells of slightly less and more volume with the shape and atoms relaxed, at 0 K", "program": "dft", "known_error": "In our tests of r²SCAN on three strongly magnetic metals, the net moment's fall with pressure was within 12% of the measured one in two of them, but three times too small in YFe₂, and in 29 crystals whose d ln m/d ln V was 1 or more, another meta-GGA found no magnetic order in half, and typically differed by a factor of two in the rest."}, "notes": ["The remaining notes are on the crystal's structure and ground state.", "r²SCAN puts Eu's filled 4f levels too high, which narrows the gap of a compound of divalent Eu or closes it, and its volume can be 5% too small.", "r²SCAN can choose the wrong magnetic order in a metal."], "values": {"log_moment_slope_with_log_volume": -0.01, "hydrostatic_bulk_modulus_GPa": 49.5}, "structure": {"cell": {"a": 7.571, "b": 4.487, "c": 8.391}, "sites": [["Eu", "4c", 0.017, 0.25, 0.1834], ["Mg", "4c", 0.1459, 0.25, 0.5646], ["Si", "4c", 0.2761, 0.25, 0.8887]], "relaxed_in": "r²SCAN", "starting_structure": "a calculated one from the Materials Project"}, "ground_state": {"method": "r²SCAN", "program": "dft", "energy_above_hull_meV_per_atom": 0, "magnetic_order": "ferromagnetic"}, "notes_on_the_results": {"notes": ["With 2% less and more volume (steps of 0.02 in ln V), and the shape and atoms relaxed, in the same magnetic order, the pressure changes by +1.03 and −0.95 GPa, which is a bulk modulus of 49.5 GPa. Each 1% of volume changes a by 0.32%, b by 0.22% and c by 0.47%.", "The integral of the spin density's size, which is 2.44 μB per atom, changes by +0.03% when squeezed and by −0.03% when stretched, so d ln m/d ln V is −0.01. The net moment doesn't change."]}, "run_times": {"this_property": ["r²SCAN relaxation in a fixed cell, 6 runs (12 atoms, 320 k-points, spin-polarised): from 32 s (1 step) to 51 s (4 steps) on 16 vCPUs (AMD EPYC), summing to 3.9 min."]}}